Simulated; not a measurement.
{"formula": "Pd2P2O7", "space_group": "C2/c", "property": "Seebeck coefficient against doping and temperature", "of": {"carriers": "electrons"}, "method": {"name": "Boltzmann equation at a constant relaxation time, on r²SCAN's bands with spin–orbit coupling", "program": "The DFT code and BoltzTraP2 26.3.1"}, "notes": ["BoltzTraP2 interpolated the bands from 206 k-points that symmetry leaves distinct, and misses further points near the edges by about 2 meV.", "Each mass is that of one parabolic band with as many electrons and the same conductivity or Seebeck coefficient. Those are of the electrons alone, and count the undoped crystal's own among them.", "The values without an axis are for grains of all orientations side by side. In so low a symmetry the axes are the conductivity's principal ones, which are found anew at each doping and temperature.", "While one sign of carrier conducts, the coefficient depends on how the relaxation time changes with energy, and not on its length. The second set of values has scattering in proportion to the density of states, which in doped crystals missed measurements by more, nearly always falling short, and sometimes had the wrong sign.", "Doping only moves the Fermi level in the static crystal's bands, which is crude at 10²¹ per cm³. Phonon drag and polarons are left out, and whether the crystal can be so doped or so heated isn't calculated.", "The remaining notes are on the crystal's structure and ground state.", "In our tests on compounds of Rh, Ir, Pd, Pt or Au with oxygen or a halogen, the gap in r²SCAN was typically 30 to 50% narrower than HSE06's, which may itself be too wide."], "caution": "Some of these results are doubtful; see the notes after them.", "structure": {"cell": {"a": 13.193, "b": 5.321, "c": 8.016, "beta": 97.72}, "sites": [["Pd", "4a", 0, 0, 0], ["Pd", "4c", 0.25, 0.25, 0], ["P", "8f", 0.1094, 0.3758, 0.2686], ["O", "4e", 0, 0.5136, 0.25], ["O", "8f", 0.1116, 0.2509, 0.0917], ["O", "8f", 0.1129, 0.1894, 0.4113], ["O", "8f", 0.1902, 0.424, 0.788]], "relaxed_in": "r²SCAN", "starting_structure": "a calculated one from the Materials Project"}, "values": {"net_doping_per_cm3": [1e+18, 1e+19, 1e+20, 1e+21], "seebeck_coefficient_microvolt_per_K": {"300 K": [-605, -408, -222, -96], "600 K": [-721, -523, -328, -151], "900 K": [-643, -568, -375, -184]}, "seebeck_coefficient_with_scattering_by_density_of_states_microvolt_per_K": {"300 K": [-528, -331, -145, -14], "600 K": [-636, -438, -244, -79], "900 K": [-632, -504, -310, -133]}, "seebeck_coefficient_by_axis_microvolt_per_K": {"best conducting": {"300 K": [-611, -414, -228, -103], "600 K": [-728, -530, -334, -156], "900 K": [-676, -574, -379, -187]}, "second": {"300 K": [-605, -408, -222, -101], "600 K": [-722, -524, -329, -152], "900 K": [-654, -568, -375, -183]}, "third": {"300 K": [-590, -392, -203, -62], "600 K": [-694, -496, -301, -128], "900 K": [-508, -548, -362, -178]}}, "conductivity_over_relaxation_time_1e18_per_ohm_m_s": {"300 K": [0.019, 0.19, 1.8, 13], "600 K": [0.013, 0.13, 1.2, 10], "900 K": [0.02, 0.098, 0.94, 8.3]}, "conductivity_over_relaxation_time_by_axis_1e18_per_ohm_m_s": {"best conducting": {"300 K": [0.03, 0.3, 2.9, 23], "600 K": [0.022, 0.22, 2.1, 18], "900 K": [0.034, 0.17, 1.6, 15]}, "second": {"300 K": [0.015, 0.15, 1.5, 11], "600 K": [0.011, 0.11, 1.0, 8.6], "900 K": [0.016, 0.081, 0.78, 6.9]}, "third": {"300 K": [0.011, 0.11, 1.0, 5.8], "600 K": [0.0063, 0.062, 0.6, 4.2], "900 K": [0.0096, 0.043, 0.41, 3.4]}}, "undoped_seebeck_coefficient_microvolt_per_K": {"600 K": -873, "900 K": -609}, "undoped_seebeck_coefficient_with_scattering_by_density_of_states_microvolt_per_K": {"600 K": -950, "900 K": -648}, "undoped_seebeck_coefficient_by_axis_microvolt_per_K": {"best conducting": {"600 K": -947, "900 K": -666}, "second": {"600 K": -921, "900 K": -629}, "third": {"600 K": -590, "900 K": -392}}, "undoped_conductivity_over_relaxation_time_1e18_per_ohm_m_s": {"600 K": 0.00027, "900 K": 0.015}, "undoped_conductivity_over_relaxation_time_by_axis_1e18_per_ohm_m_s": {"best conducting": {"600 K": 0.00044, "900 K": 0.025}, "second": {"600 K": 0.00022, "900 K": 0.012}, "third": {"600 K": 0.00015, "900 K": 0.0076}}, "undoped_carriers_of_each_sign_per_cm3": {"600 K": 1.9e+16, "900 K": 1.4e+18}, "fermi_level_above_the_conduction_band_bottom_eV": {"300 K": [-0.12, -0.06, 0.01, 0.11], "600 K": [-0.31, -0.19, -0.07, 0.08], "900 K": [-0.47, -0.34, -0.17, 0.03]}, "conductivity_mass_in_electron_masses": {"300 K": [1.5, 1.5, 1.6, 2.2], "600 K": [2.2, 2.2, 2.3, 2.8], "900 K": [2.9, 2.9, 3.0, 3.4]}, "seebeck_mass_in_electron_masses": {"300 K": [2.4, 2.4, 2.5, 3.4], "600 K": [2.9, 2.9, 2.9, 3.1], "900 K": [2.9, 2.9, 2.9, 2.8]}, "highest_power_factor_over_relaxation_time_1e10_W_per_m_K2_s": {"300 K": 12, "600 K": 24, "900 K": 28}, "doping_at_that_power_factor_per_cm3": {"300 K": 1e+21, "600 K": 8e+20, "900 K": 1e+21}, "seebeck_coefficient_at_that_power_factor_microvolt_per_K": {"300 K": -96, "600 K": -167, "900 K": -184}, "with_a_coefficient_of_at_least_100_microvolt_per_K": {"highest_power_factor_over_relaxation_time_1e10_W_per_m_K2_s": {"300 K": 12}, "doping_at_that_power_factor_per_cm3": {"300 K": 9e+20}, "seebeck_coefficient_at_that_power_factor_microvolt_per_K": {"300 K": -100}}, "gap_of_these_bands_eV": 1.14}, "ground_state": {"method": "r²SCAN", "program": "dft", "energy_above_hull_meV_per_atom": 0, "magnetic_order": "none"}, "notes_on_the_results": {"notes": ["The undoped crystal's own electrons and holes change the coefficient by 10 μV/K or more up to 10¹⁸ per cm³ at 900 K, and the second set's often at heavier doping and lower temperature too. Those values hang on the gap, and on giving electrons and holes the same relaxation time. r²SCAN usually makes a gap too narrow. HSE06 gives these bands a gap of 2.85 eV.", "The bands have a gap of 1.14 eV, against a gap of 1.17 eV without spin–orbit coupling.", "Within 0.3 eV of their bottom, the conduction bands have minima at a point near k = (0.58, 0, −0.35) (2 valleys) and at a point near k = (0, 0.31, 0.5) (2 valleys, 0.23 eV higher). Here k is in the reciprocal axes of the conventional cell. Valleys with a barrier of under 15 meV between them count as one.", "The undoped values hang on the gap, and the coefficient above all on the assumption that electrons and holes have the same relaxation time. At 600 K they hold only for a perfect crystal, since a real one's defects can outnumber so few carriers. At 600 K the coefficient can be tens of μV/K off, since the sums count no state over 18 kT from the Fermi level. At 300 K the gap is too wide for the sums to give them.", "The highest power factor is sought among the dopings of 10¹⁷ to 10²¹ per cm³ that give the coefficient the carriers' own sign, and leave the Fermi level within 0.5 eV of the gap. At 300 and 900 K it is still rising at one of those limits. At 300 K its coefficient is under 100 μV/K in size, so the carriers' own conduction of heat would leave a poor thermoelectric.", "The remaining notes are on the crystal's structure and ground state.", "Learned potentials relaxed some other structures of this formula and put them higher, and DFT didn't calculate them, so one may still be lower."], "on_the_method": {"known_error": "In our only tests with gaps over 1 eV in r²SCAN, on three oxides and TiCoSb, whose gaps reach 2.2 eV, it fell short of all 14 measured coefficients, typically by a third."}}, "run_times": {"this_property": ["r²SCAN+SOC single point with band energies, 3 runs (22 atoms, 36 k-points): from 19 s (bands at 12 k-points) to 91 s (bands at 184 k-points) on 16 vCPUs (AMD EPYC), summing to 2.5 min.", "BoltzTraP2, band interpolation and Boltzmann transport (22 atoms, 18 bands, 206 irreducible k-points): 5 s on 4 vCPUs (AMD EPYC).", "BoltzTraP2, band interpolation and search for valleys (22 atoms, 18 bands, 206 irreducible k-points): 3 s on 4 vCPUs (AMD EPYC).", "Together these used 40 vCPU-minutes."]}}